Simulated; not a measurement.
{"series": "Co(CO)(NO)* → Co(NO)* + CO* on CoSi(100)", "what_changes": "the layer that covers the face", "about": "These values are gathered from the members' own records, and the series may have further members that aren't given here. A pair of members is compared in the methods that have both. The methods disagree on it if two put it in opposite orders, each by more than any stated margin, and it's otherwise too close to tell if one is within that margin. Signs are counted likewise. A percentage is null where the mean size is within the margin. Agreement between methods doesn't show that they're right.", "quantities": [{"quantity": "the top above the reactants, in eV", "methods_and_checks": ["Plane-wave PAW DFT. rev-vdW-DF2 made the structures and vibrations, from starts that learned potentials proposed, and r²SCAN+rVV10, optB88-vdW and RPBE are single points on those structures. optB88-vdW is close kin to rev-vdW-DF2, so their agreement shows little. RPBE has no dispersion, so it binds large fragments too weakly, to the slab and to each other. A star marks what is adsorbed. Energies are electronic, with no zero-point energy unless they say so. PET-MAD ran with D3 dispersion. A covered cell keeps its whole layer, and no barrier to getting through that is counted. Against 15 barriers of small molecules on Ru, Rh, Ir and NiAl, derived from measurements (three are those of functionals that match molecular beams, one of them RPBE), the mean absolute error was 0.41 eV (46% of the mean size) in rev-vdW-DF2, 0.50 (55%) in r²SCAN+rVV10, 0.35 (39%) in optB88-vdW and 0.16 (18%) in RPBE. On average rev-vdW-DF2 put the 7 from the gas 0.56 eV (77%) too low, the 5 splittings on the surface 0.29 eV (31%) too low and the 3 recombinations 0.28 eV (22%) too high. In rev-vdW-DF2, 29 differences between them of over 0.2 eV (0.87 on average) were 58% off, and 86% had the right sign. So rev-vdW-DF2 missed our pass mark (0.2 eV and 25%, with differences under 50% off and 85% right in sign). RPBE met it. Trends between faces are barely tested. No measured case had a halogen, a precursor or a large ligand, or was on Mo or a silicide. That check is of clean faces. Among spectators only two values were checked, water's binding among O on Ru and CO's barrier to burning among O on Rh (with 0.44 of a layer, against the measured 0.5), and the mean absolute error was 0.18 eV (20% of the mean size) in rev-vdW-DF2, 0.33 (37%) in r²SCAN+rVV10, 0.18 (21%) in optB88-vdW and 0.27 (30%) in RPBE. These are too few for a pass."], "members": [{"member": "none", "rev-vdW-DF2": 0.39, "r²SCAN+rVV10": 0.45, "optB88-vdW": 0.4, "RPBE": 0.3}, {"member": "Si*, 18 in the cell, or 15.4 a nm²", "note": "Its own record lists doubts. ", "r²SCAN+rVV10": 1.43, "optB88-vdW": 1.3, "RPBE": 0.74}]}]}